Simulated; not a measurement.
{"material": "amorphous Hf₅₄Bi₂₈Si₁₈ oxide", "nominal_atomic_percent": {"Bi": 9.79, "Hf": 18.88, "O": 65.03, "Si": 6.29}, "how_its_cells_were_made": "The learned potential PET-MAD-S 1.6 cooled 6 melts of about 101 atoms (starting temperature 4400 to 4500 K) at 97 to 99 K/ps, with its pressure corrected to DFT's, to 45% of their starting temperature, and then to 300 K in a few ps. VASP, in r²SCAN+rVV10 without spin, then relaxed each glass's atoms and volume at 0 K. Springs kept the hot anions from pairing. So fast a quench leaves more disorder than a real glass has, and the composition may really crystallise or unmix.", "cell": "Number 5 of 6. One cell's values scatter about the glass's.", "atoms_in_the_cell": {"Bi": 10, "Hf": 19, "O": 65, "Si": 6}, "structure": {"method": "A learned potential's quench, last relaxed in r²SCAN+rVV10 by our DFT code.", "cubic_cell_side_angstrom": 11.168, "positions_angstrom": {"Bi": [[10.15, 10.03, 8.07], [2.56, 6.93, 3.17], [2.83, 7.24, 9.93], [3.84, 8.68, 6.6], [1.21, 9.62, 0.48], [1.78, 10.56, 3.92], [11.13, 3.71, 9.46], [3.6, 1.11, 6.64], [3.34, 4.76, 7.27], [7.72, 3.49, 0.31]], "Hf": [[5.11, 10.89, 9.49], [8.3, 10.02, 0.39], [10.05, 3.94, 2.89], [4.88, 3.57, 2.67], [4.39, 2.79, 10.69], [9.49, 0.84, 3.44], [5.92, 7.76, 10.49], [5.83, 8.47, 3.24], [8.11, 1.48, 8.78], [7.45, 8.17, 6.91], [8.99, 6.73, 9.64], [9.79, 5.22, 6.38], [6.66, 10.9, 5.99], [10.25, 8.58, 2.93], [5.99, 5.77, 4.77], [7.96, 6.71, 1.66], [0.22, 1.85, 6.58], [1.36, 2.17, 1.67], [7.02, 4.88, 7.91]], "O": [[8.2, 8.0, 10.99], [1.11, 3.75, 3.12], [10.21, 4.93, 4.52], [0.37, 9.19, 6.68], [8.03, 0.48, 1.66], [2.08, 1.55, 3.58], [1.59, 3.16, 5.77], [5.87, 10.26, 2.4], [4.84, 5.54, 3.11], [10.56, 1.56, 4.88], [7.6, 0.17, 4.07], [4.2, 8.91, 10.05], [7.17, 6.8, 3.53], [8.36, 4.72, 2.14], [0.99, 10.82, 9.81], [6.11, 7.55, 1.31], [10.73, 10.44, 3.63], [3.31, 1.02, 10.17], [7.72, 6.28, 6.2], [3.31, 2.9, 1.31], [3.44, 6.82, 7.88], [3.59, 3.53, 4.23], [10.31, 9.66, 0.84], [9.41, 2.72, 9.89], [9.01, 5.18, 8.39], [1.06, 2.13, 10.84], [8.67, 11.16, 9.94], [0.08, 6.51, 6.83], [8.34, 8.77, 2.3], [5.8, 9.07, 7.56], [1.59, 0.12, 1.67], [5.64, 3.87, 0.73], [8.07, 3.82, 6.32], [4.51, 6.32, 10.55], [9.12, 8.05, 8.16], [1.64, 6.46, 0.95], [3.67, 10.78, 8.04], [6.77, 9.02, 5.06], [6.78, 1.74, 5.85], [10.75, 3.68, 7.27], [10.18, 6.77, 1.8], [10.81, 6.41, 10.41], [10.97, 4.43, 0.98], [6.46, 9.78, 10.59], [8.56, 2.69, 3.89], [3.78, 3.83, 9.1], [1.1, 8.56, 2.6], [10.35, 7.8, 4.74], [6.96, 3.3, 9.08], [1.7, 0.41, 6.06], [5.38, 4.9, 6.7], [5.77, 1.37, 10.48], [8.39, 10.01, 6.75], [7.85, 5.56, 10.98], [6.44, 0.43, 8.06], [1.36, 1.9, 8.39], [4.84, 7.34, 5.16], [6.86, 6.8, 8.77], [10.47, 2.02, 2.13], [4.66, 10.84, 5.49], [3.84, 8.53, 2.96], [6.34, 3.82, 4.27], [9.66, 1.13, 7.56], [5.85, 1.76, 2.66], [1.86, 7.71, 5.18]], "Si": [[7.46, 2.95, 5.07], [2.06, 3.06, 4.26], [6.7, 0.42, 2.68], [0.1, 6.02, 0.77], [0.38, 7.79, 5.87], [1.72, 1.07, 9.75]]}}, "density": {"method": "The volume that VASP's r²SCAN+rVV10 gave after the learned potential's quench.", "known_error": "It was 4% from the measured density (root mean square) in 45 oxide glasses and dense films.", "g_per_cm3": 7.98}, "thermal_conductivity": {"method": "Calculated by the harmonic theory of Allen and Feldman, in r²SCAN+rVV10 without spin, by our plane-wave PAW DFT code. That relaxed the cell's atoms again at its volume, to 0.003 eV/Å, and found its force constants by perturbation theory, at 500 eV and Γ. They were interpolated to 4×4×4 wavevectors, with the long-ranged forces of the Born charges. A mode's diffusivity sums its couplings to the others by the heat flux, and we gave that sum's delta function a Gaussian's standard deviation of 1.1 meV, which is four spacings of the lower half of the modes. The modes have Bose–Einstein statistics, and the structure is frozen at every temperature. Anharmonicity, the long free paths of sound waves, any electrons' heat and a film's interfaces are left out.", "known_error": "It usually reads low, and it failed its check on films. For about 55 bulk oxide glasses at room temperature, it gave a median 0.8 of the measured value, and 0.65 to 1.1 for eight in ten. About a quarter of those were measured as diffusivities, which we multiplied by our own heat capacities. For 19 oxide and nitride films the median was 0.8 too, but that range was 0.5 to 1.6, and it predicted the changes between one laboratory's films no better than assuming none. In–Zn and In–Ga–Zn oxides read 0.45 to 0.75, and no oxide of Hf or Zr could be checked. Other temperatures are nearly unchecked, and the cold values can be much lower still, as Si₃N₄'s was at 100 K.", "cautions": ["Some of these results are doubtful; see the notes after them."], "at_300_k_w_per_m_k": 0.605, "along_x_y_and_z_at_300_k_w_per_m_k": [0.557, 0.63, 0.628], "by_temperature_w_per_m_k": {"100 K": 0.319, "150 K": 0.425, "200 K": 0.505, "250 K": 0.563, "300 K": 0.605, "400 K": 0.658, "500 K": 0.688, "600 K": 0.707}, "notes_on_the_results": {"cautions": ["In this cell, some interpolated modes away from Γ are imaginary, and are left out."]}}, "dielectric_response": {"method": "Perturbation theory in r²SCAN+rVV10 by our DFT code, on a shifted 2×2×2 mesh, with the ions' part from the harmonic modes at Γ. One soft mode can dominate that part in a cell.", "known_error": "These weren't themselves checked against measurements. In 356 oxide cells both constants were a median 2% above those of a method in VASP, whose static constant erred by about 25% against measured oxides. That one was 1.6 to 1.8 times too high for five of nine films with much La or Zr, and only 0.4 to 0.6 of the four highest measured constants, those of Nb₂O₅, SrTa₂O₆, LaLuO₃ and a bismuth borate.", "electronic_dielectric_constant": 4.21, "static_dielectric_constant": 19.2, "mean_born_charges_e": {"Bi": 3.91, "Hf": 4.98, "O": -2.39, "Si": 3.56}}, "run_times": ["r²SCAN+rVV10 relaxation, perturbation theory with a field and Allen–Feldman sums in our DFT code (100 atoms): 763 s on 16 vCPUs (AMD EPYC)."]}